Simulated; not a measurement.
{"formula": "Hf3InC", "space_group": "Cmcm", "property": "electric field gradients and quadrupole couplings", "method": {"name": "r²SCAN", "program": "dft", "known_error": "In our tests on 74 crystals, 83 quadrupole couplings of various elements lay typically 10% from the measured ones, and within 25% four times in five, though small ones can be far off."}, "notes": ["The gradients are for atoms at rest. Vzz is the tensor's principal value of largest size. A coupling is the size of eQVzz/h, for the isotope's tabulated quadrupole moment Q (Stone, IAEA, INDC(NDS)-0833, 2021). A site's number counts its element's sites in the structure's order.", "Spin–orbit coupling is left out, which can move the gradients at and beside Hf and In. In our tests it moved some heavy elements' by next to nothing, and Bi's in Bi₂Se₃ by over half."], "caution": "Some of these results are doubtful; see the notes after them.", "values": {"sites": {"Hf1": {"Vzz_1e21_V_per_m2": 38.5, "asymmetry": 0.48, "isotope": "177Hf", "quadrupole_coupling_size_MHz": 3141, "highest_NQR_line_MHz": 657}, "Hf2": {"Vzz_1e21_V_per_m2": 20.8, "asymmetry": 0.31, "isotope": "177Hf", "quadrupole_coupling_size_MHz": 1695, "highest_NQR_line_MHz": 360}, "In": {"Vzz_1e21_V_per_m2": 16.8, "asymmetry": 0.58, "Vzz_axis": "along a", "isotope": "115In", "quadrupole_coupling_size_MHz": 313, "highest_NQR_line_MHz": 50.8}, "C": {"Vzz_1e21_V_per_m2": 0.39, "asymmetry": 0.31}}}, "structure": {"cell": {"a": 3.372, "b": 11.815, "c": 9.165}, "sites": [["Hf", "4c", 0, 0.0331, 0.25], ["Hf", "8f", 0, 0.3757, 0.0373], ["In", "4c", 0, 0.7475, 0.25], ["C", "4a", 0, 0, 0]], "relaxed_in": "r²SCAN", "starting_structure": "a calculated one from the Alexandria database"}, "ground_state": {"method": "r²SCAN", "program": "dft", "energy_above_hull_meV_per_atom": 16, "magnetic_order": "none"}, "notes_on_the_results": {"notes": ["By Löwdin's projections, In's p orbital along the axis of Vzz holds 0.73 electrons, and the two across it 0.97 each on average. These counts move charge from anions to cations, so they compare only between sites with like neighbours, and to about 0.03 electron. In our tests such counts followed large changes of a gradient, but not always those of about 10%.", "At Hf1, Hf2 and C, a coarser mesh of k-points may change the gradient by up to a quarter, or by 0.04 × 10²¹ V/m² where it is small."]}, "run_times": {"this_property": ["r²SCAN single point with electric field gradients, 2 runs (10 atoms): 25 s (1,152 k-points) and 54 s (2,304 k-points) on 16 vCPUs (Intel Xeon).", "r²SCAN single point (10 atoms, 576 k-points): 2.2 min on 4 vCPUs (Intel Xeon).", "Together these used 30 vCPU-minutes."]}}